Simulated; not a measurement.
{"formula": "SrBiMnFeO6", "space_group": "R3", "property": "surface energy and band edges", "of": {"face": "(0 2 -2 1)", "terminations": ["Bi, with O at 0.11 Å beneath it as cut", "O, with Mn at 0.31 Å, O at 0.62 Å and SrO2 at 0.97 Å beneath it as cut"]}, "method": {"name": "r²SCAN+U (U = 1.7 eV on Mn and 2.5 eV on Fe) on a slab", "program": "dft"}, "notes": ["The cut breaks 14.1 Sr–O (2.52 to 3.00 Å), 6.0 Bi–O (2.34 to 2.47 Å), 6.0 Fe–O (1.99 to 2.03 Å) and 4.0 Mn–O (1.89 to 1.95 Å) bonds per nm², for the two new faces together.", "The slab's two sides differ, so its energy and stress are their means, and any pair of numbers is in the order of the terminations.", "With a U, the d or f electrons at a face may have several states, and no other was sought.", "The slab is bare and stoichiometric. A learned potential (PET-OMat) chose its cut.", "The values leave out spin–orbit coupling.", "The remaining notes are on the crystal's structure and ground state.", "In our tests on oxides, the gap in r²SCAN with a U missed measured ones by 0.5 eV on average, and was about as often too wide as too narrow.", "r²SCAN+U can choose the wrong magnetic order, or give one to a crystal that really has none."], "caution": "Some of these results are doubtful; see the notes after them.", "values": {"mean_surface_energy_J_per_m2": null, "ionisation_energy_eV": null, "electron_affinity_eV": null}, "structure": {"cell": {"a": 5.507, "c": 13.349}, "sites": [["Sr", "3a", 0, 0, 0], ["Bi", "3a", 0, 0, 0.4788], ["Mn", "3a", 0, 0, 0.2518], ["Fe", "3a", 0, 0, 0.7533], ["O", "9b", 0.0214, 0.554, 1.0109], ["O", "9b", 0.1139, 0.3425, 0.8399]], "relaxed_in": "r²SCAN+U (U = 1.7 eV on Mn and 2.5 eV on Fe)", "starting_structure": "a calculated one from the Materials Project", "slab": {"atoms": 80, "thickness_A": 18.8, "surface_cell": {"a": 5.51, "b": 9.45, "gamma": 106.9}}}, "ground_state": {"method": "r²SCAN+U", "program": "dft", "energy_above_hull_meV_per_atom": 8, "magnetic_order": "ferromagnetic"}, "notes_on_the_results": {"notes": ["As cut, the slab has an electric field inside, from a polar cut or from charge that passes between its sides, and it wasn't relaxed. Another termination of this face needn't have one. Such a field tilts a slab's levels, and makes its energy depend on its thickness. So its figures are unreliable, and none is given as a value."], "on_the_method": {"known_error": "None applies, since it gives no value."}}, "run_times": {"this_property": ["The learned potential PET-OMat, first guess at the structure, which DFT may not use (10 atoms): 11 s on 4 vCPUs (AMD EPYC).", "The learned potential PET-OMat, screening and relaxations of candidate slabs, 5 runs (at most 96 atoms): from 54 s (1 face) to 5.5 min (13 faces) on 16 vCPUs (AMD EPYC), summing to 12 min.", "r²SCAN+U single point, 33 runs (spin-polarised): from 16 s (20 atoms, 54 k-points) to 25 min (120 atoms, 35 k-points, cell with vacuum) on 16 vCPUs (AMD EPYC), summing to 2.5 h.", "r²SCAN+U single point, 7 runs (10 atoms, spin-polarised): from 24 s (96 k-points) to 85 s (312 k-points) on 4 vCPUs, summing to 5.0 min.", "r²SCAN+U relaxation in a fixed cell, 10 runs (spin-polarised, cell with vacuum): from 65 s (40 atoms, 9 k-points, 6 steps) to 13 min (80 atoms, 28 k-points, 7 steps) on 16 vCPUs (AMD EPYC), summing to 52 min.", "r²SCAN+U relaxation in a fixed cell (120 atoms, 20 k-points, spin-polarised, cell with vacuum, 10 steps): 12 min on 32 vCPUs (AMD EPYC).", "r²SCAN+U single point with band energies, 3 runs (spin-polarised, cell with vacuum): from 4.2 min (60 atoms, 24 k-points, bands at 29 k-points) to 24 min (120 atoms, 35 k-points, bands at 17 k-points) on 16 vCPUs (AMD EPYC), summing to 37 min.", "r²SCAN+U single point with band energies (10 atoms, 4×4×4 k-mesh, bands at 1 k-point, spin-polarised): 10 s on 4 vCPUs (AMD EPYC).", "HSE06 single point (10 atoms, 4×4×4 k-mesh, spin-polarised): 26 s on 16 vCPUs (Intel Xeon).", "HSE06 single point, 4 runs (spin-polarised, cell with vacuum): from 3.6 min (40 atoms, 9 k-points) to 16 min (80 atoms, 6 k-points) on 16 vCPUs (AMD EPYC), summing to 33 min.", "Together these used 83 vCPU-hours.", "These runs were for 9 cuts of its faces together."]}}